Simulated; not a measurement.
{"formula": "Cs2KTlF6", "space_group": "Fm-3m", "property": "electric field gradients and quadrupole couplings", "method": {"name": "r²SCAN", "program": "dft", "known_error": "In our tests on 74 crystals, 83 quadrupole couplings of various elements lay typically 10% from the measured ones, and within 25% four times in five, though small ones can be far off."}, "notes": ["The gradients are for atoms at rest. Vzz is the tensor's principal value of largest size.", "Spin–orbit coupling is left out, which can move the gradients at and beside Tl. In our tests it moved some heavy elements' by next to nothing, and Bi's in Bi₂Se₃ by over half.", "The remaining notes are on the crystal's structure and ground state.", "The gap of a halide in r²SCAN is typically 25 to 35% too narrow, by our tests."], "values": {"sites": {"Cs": {"Vzz_1e21_V_per_m2": 0.0}, "K": {"Vzz_1e21_V_per_m2": 0.0}, "Tl": {"Vzz_1e21_V_per_m2": 0.0}, "F": {"Vzz_1e21_V_per_m2": 8.43, "asymmetry": 0.0, "Vzz_axis": "along ⟨100⟩ (towards a neighbouring Tl)"}}}, "structure": {"cell": {"a": 9.394}, "sites": [["Cs", "8c", 0.25, 0.25, 0.25], ["K", "4a", 0, 0, 0], ["Tl", "4b", 0.5, 0.5, 0.5], ["F", "24e", 0.2693, 0, 0]], "relaxed_in": "r²SCAN", "starting_structure": "a calculated one from the Materials Project"}, "ground_state": {"method": "r²SCAN", "program": "dft", "energy_above_hull_meV_per_atom": 0, "magnetic_order": "none"}, "notes_on_the_results": {"notes": ["Among the atoms of F, Vzz lies along 3 different directions.", "By Löwdin's projections, F's p orbital along the axis of Vzz holds 1.80 electrons, and the two across it 1.92 each on average. These counts move charge from anions to cations, so they compare only between sites with like neighbours, and to about 0.03 electron. In our tests an imbalance of under 0.2 electron followed the gradient poorly."]}, "run_times": {"this_property": ["r²SCAN single point with electric field gradients (10 atoms, 6×6×6 k-mesh): 7 s on 4 vCPUs (Intel Xeon).", "r²SCAN single point (10 atoms, 6×6×6 k-mesh): 6 s on 4 vCPUs (Intel Xeon).", "Together these used 52 vCPU-seconds."]}}